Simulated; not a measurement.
{"material": "amorphous HfSiO₄", "defect": "interstitial K", "method": "These results are calculated by density functional theory, in the hybrid HSE06 unless a key names another functional. The film is modelled by 6 periodic cells, with no surface, which were chosen from 8 for a low energy, a wide gap and few dangling bonds. First the learned potential PET-MAD-S 1.6 quenched them from the melt at about 70 K/ps, with springs to keep hot anions from pairing. r²SCAN then aged each by keeping whichever of over 100 local disturbances lowered it, and r²SCAN+rVV10 relaxed it to zero stress. Plain r²SCAN then relaxed its atoms once more. Each site is a random hollow of a cell. The film only relaxes about the defect, and isn't melted or annealed with it, so an impurity that was there during growth may be bonded otherwise. The search can move the defect by a bond or more, and to another place at each charge. Our plane-wave PAW DFT code relaxed each charge at fixed volume and spin, first in r²SCAN (500 eV) from distorted starts and from the neighbouring charges' structures, and then in HSE06 (450 eV) from the best of those, at Γ. Spin–orbit coupling and zero-point motion are left out. Charged cells have Kumagai and Oba's correction, and vertical levels that of Gake et al., both in our own code, with the film's dielectric constants from perturbation theory in r²SCAN, at Γ in one to three of its cells.", "known_error": "In our tests, mostly on vacancies, H and main-group guests in oxides and nitrides, a site's thermodynamic level in HSE06 moved by 0.05 eV in VASP at the same structures (root mean square), by 0.2 in a cell four times as large, and by 0.2 with 60% more starts, which moved a mean of six sites by 0.1. Most hardly moved, and a few by 1 eV or more. Those starts moved HSE06's vertical levels by 0.4 eV, and formation energies in both HSE06 and r²SCAN by 0.2, apart from two sites in Si₃N₄. Where we compared them, HSE06's gaps of such cells lay from about 1.5 eV under measured ones (SiO₂ and AlN) to about 1 over (Nb₂O₅), so whether a level near an edge is in a real film's gap isn't settled.", "check_against_measurements": "In HSE06, eleven vertical levels in amorphous oxides were 0.9 eV from measured absorption, photoemission and detrapping energies (root mean square), which misses our bar of 0.6, though an absorption also has the attraction that these leave out. The error in a change was 1.2 eV, against 2.1 for predicting none. HSE06's thermodynamic levels in two silicate glasses failed against redox potentials in melts: under 80% of pairs were in order, and changes were worse than predicting none. A melt compensates each charge and these cells don't, and the errors follow the defect's charge, by about 1 eV for each unit.", "definitions": "A level is the Fermi level at which two relaxed charges are equal in energy, whatever barrier lies between them. A vertical level keeps the atoms of its first charge, and has no attraction between electron and hole. Each method's edges are its own highest filled and lowest empty levels of the same cell with nothing added. They can be tail states, and they and the film's own traps can lie on the miscoordinated atoms that a fast quench leaves. U is the level at which a charge gains an electron less that at which it loses one. It is given only at sites where every carrier is on or beside the defect, and the spin on the K changes in both steps with no bond between anions made or broken, so its mean needn't be the difference of the mean levels. A carrier counts as spread if under about half of it lies in a sphere of 15 atoms' volume. So small a cell can't hold a shallow, hydrogen-like state. A state with no unpaired electron is spin-restricted. Each method has its own state of each charge, which is the lowest that it found, except that one with a spread carrier has to be 0.7 eV lower to count, and one with a carrier trapped elsewhere 0.5 eV. Charges that weren't tried can be lower, as the film itself can trap further carriers. A bond is any contact within 0.45 Å of the covalent radii's sum that no third atom bridges at over 80°. Formation energies have the Fermi level at the method's own valence edge, and exchange atoms with bcc K. They leave out what the glass itself gained, where undoing the defect shows a gain. If the K held all the change, its formal valence would be the charge. An atom's spin or share is that in its Voronoi cell.", "charges_tried": ["+1", "0"], "site": "3 of 6", "place_angstrom": [5.51, 8.46, 10.72], "the_host_cells_atoms_by_number_of_bonds_in_r2scan": {"Hf": {"5": 3, "6": 9, "7": 6}, "O": {"2": 35, "3": 35, "4": 2}, "Si": {"4": 18}}, "structure_before_relaxing_made_from_the_r2scan_host": {"lattice_angstrom": [[11.518, -0.113, 0.34], [-0.113, 11.461, 0.199], [0.34, 0.199, 11.289]], "positions_angstrom": {"Hf1": [7.66, 9.2, 2.18], "Hf2": [6.88, 6.23, 3.73], "Hf3": [9.66, 10.24, 7.6], "Hf4": [7.88, 3.55, 4.8], "Hf5": [10.28, 5.76, 9.98], "Hf6": [1.87, 8.16, 2.47], "Hf7": [10.61, 1.58, 5.61], "Hf8": [9.3, 8.92, 10.45], "Hf9": [7.27, 6.75, 11.38], "Hf10": [7.3, 0.22, 5.04], "Hf11": [2.53, 3.62, 5.85], "Hf12": [1.2, 1.51, 1.29], "Hf13": [2.42, 6.29, 8.42], "Hf14": [11.29, 7.45, 7.28], "Hf15": [5.84, 5.38, 6.86], "Hf16": [1.48, 0.86, 7.5], "Hf17": [9.59, 0.59, 2.69], "Hf18": [4.98, 1.98, 6.75], "O19": [6.54, 9.59, 6.0], "O20": [5.34, 0.03, 6.17], "O21": [5.98, 5.49, 8.83], "O22": [7.21, 1.67, 10.68], "O23": [5.86, 9.75, 2.57], "O24": [10.62, 7.07, 11.47], "O25": [10.53, 7.1, 2.91], "O26": [0.44, 6.56, 8.76], "O27": [6.72, 6.99, 5.91], "O28": [11.37, 9.42, 6.47], "O29": [9.76, 3.47, 5.84], "O30": [6.53, 2.09, 5.36], "O31": [7.47, 4.14, 2.76], "O32": [2.27, 10.68, 8.38], "O33": [4.5, 3.94, 6.6], "O34": [4.78, 9.69, 8.24], "O35": [9.92, 5.5, 7.9], "O36": [4.1, 11.14, 3.84], "O37": [10.92, 6.75, 5.5], "O38": [9.6, 9.0, 1.24], "O39": [0.94, 3.48, 1.36], "O40": [8.79, 10.44, 9.35], "O41": [4.07, 6.64, 6.83], "O42": [8.59, 7.06, 9.86], "O43": [3.47, 5.2, 9.66], "O44": [3.64, 10.18, 10.57], "O45": [4.86, 0.98, 9.79], "O46": [3.94, 9.11, 5.83], "O47": [4.98, 6.28, 3.23], "O48": [0.95, 9.36, 3.75], "O49": [2.9, 8.11, 9.14], "O50": [2.88, 7.24, 4.4], "O51": [5.47, 6.03, 11.29], "O52": [6.28, 4.71, 4.91], "O53": [9.72, 2.86, 8.24], "O54": [4.51, 0.02, 1.01], "O55": [0.67, 8.42, 0.95], "O56": [7.76, 8.18, 4.07], "O57": [0.88, 2.35, 5.79], "O58": [3.36, 9.27, 2.07], "O59": [7.47, 6.99, 1.95], "O60": [11.11, 0.34, 1.5], "O61": [1.78, 7.71, 6.72], "O62": [3.01, 4.6, 4.2], "O63": [3.63, 1.87, 4.95], "O64": [3.06, 2.02, 7.4], "O65": [8.87, 5.54, 4.36], "O66": [5.37, 3.51, 10.48], "O67": [1.83, 4.95, 7.04], "O68": [8.08, 4.77, 0.2], "O69": [8.18, 10.69, 3.71], "O70": [2.5, 6.3, 2.16], "O71": [0.56, 1.94, 8.87], "O72": [9.82, 1.42, 10.4], "O73": [8.67, 0.18, 6.36], "O74": [10.49, 8.63, 8.75], "O75": [10.81, 3.91, 10.33], "O76": [2.63, 1.03, 11.13], "O77": [8.84, 8.62, 6.59], "O78": [10.95, 2.26, 3.45], "O79": [10.83, 11.32, 4.65], "O80": [7.52, 8.84, 11.43], "O81": [8.19, 11.25, 1.25], "O82": [11.07, 0.33, 7.19], "O83": [8.67, 1.66, 4.22], "O84": [1.79, 11.28, 5.4], "O85": [9.98, 4.26, 1.9], "O86": [8.54, 2.22, 1.32], "O87": [6.26, 2.34, 8.23], "O88": [11.47, 4.84, 3.86], "O89": [7.74, 4.32, 6.9], "O90": [2.12, 1.01, 2.9], "Si91": [3.19, 7.68, 5.93], "Si92": [7.57, 8.34, 5.68], "Si93": [10.4, 6.05, 4.17], "Si94": [11.27, 3.71, 2.73], "Si95": [9.3, 4.13, 7.3], "Si96": [10.69, 7.78, 1.45], "Si97": [8.47, 3.89, 1.51], "Si98": [5.95, 2.17, 9.79], "Si99": [3.33, 9.64, 9.08], "Si100": [4.42, 10.41, 2.42], "Si101": [5.05, 9.92, 6.68], "Si102": [5.02, 5.05, 10.07], "Si103": [3.41, 5.94, 3.43], "Si104": [0.46, 10.37, 4.87], "Si105": [4.0, 0.22, 10.91], "Si106": [8.57, 1.3, 11.39], "Si107": [2.99, 0.63, 4.18], "Si108": [10.66, 2.5, 9.55], "K109": [5.51, 8.46, 10.72]}}, "gap_in_hse06_ev": 6.04, "gap_in_r2scan_ev": 4.88, "levels": [{"charges": "+1/0", "above_valence_edge_in_hse06_ev": 5.04, "below_conduction_edge_in_hse06_ev": 1.0, "above_valence_edge_in_r2scan_ev": 4.13, "notes_on_hse06": ["Here a carrier lies mainly on the film's atoms beyond the defect's first neighbours at charge 0, in a trap that the film has anyway or that the defect made."]}], "states_in_hse06": [{"charge": "+1", "unpaired_electrons": 0, "lowest_of_the_charges_tried_at_fermi_levels": "below 5.04 eV", "formation_energy_in_r2scan_ev": -5.07, "correction_included_in_hse06_ev": 0.36, "bonds_of_the_added_K": "O at 2.52, O at 2.54, O at 2.58, O at 2.64, O at 2.69, O at 2.87, O at 2.97 Å", "unpaired_electrons_tried_in_either_method": [0], "starts": {"HSE06": 1, "r²SCAN": 7}, "largest_force_ev_per_angstrom": 0.026, "relaxed_positions_of_atoms_that_moved_over_0.15_angstrom": {"Hf6": [1.7, 8.11, 2.66], "O43": [3.51, 5.34, 9.71], "O54": [4.42, -0.12, 1.02], "O58": [3.24, 9.16, 2.17], "K109": [3.73, 7.66, 11.38]}}, {"charge": "0", "unpaired_electrons": 1, "carriers": "some trapped elsewhere in the film", "lowest_of_the_charges_tried_at_fermi_levels": "above 5.04 eV", "formation_energy_in_r2scan_ev": -0.94, "bonds_of_the_added_K": "O at 2.51, O at 2.58, O at 2.62, O at 2.62, O at 2.66, O at 2.96, O at 3.11 Å", "atoms_with_most_spin": [{"atom": "Hf17", "spin": 0.41, "from_the_added_atom_angstrom": 7.6, "bonds": "O at 1.95, O at 2.12, O at 2.16, O at 2.28, O at 2.35, O at 2.40, O at 2.57 Å"}, {"atom": "Hf1", "spin": 0.23, "from_the_added_atom_angstrom": 4.9, "bonds": "O at 1.97, O at 2.17, O at 2.17, O at 2.18, O at 2.28, O at 2.30, O at 2.32 Å"}], "unpaired_electrons_tried_in_either_method": [1], "starts": {"HSE06": 2, "r²SCAN": 15}, "largest_force_ev_per_angstrom": 0.026, "relaxed_positions_of_atoms_that_moved_over_0.15_angstrom": {"Hf5": [10.42, 5.66, 10.06], "Hf6": [1.69, 8.11, 2.61], "Hf8": [9.15, 9.0, 10.37], "Hf9": [7.45, 6.61, 11.46], "Hf17": [9.55, 0.4, 2.69], "O23": [5.76, 9.49, 2.42], "O24": [10.95, 6.53, 11.73], "O25": [10.7, 7.16, 2.98], "O38": [9.62, 8.69, 0.99], "O40": [8.62, 10.48, 9.23], "O42": [8.8, 6.98, 10.01], "O43": [3.56, 5.34, 9.71], "O51": [5.64, 5.89, 11.28], "O58": [3.2, 9.21, 2.15], "O68": [8.16, 4.6, 0.23], "O69": [7.68, 10.89, 3.58], "O75": [10.92, 3.8, 10.35], "O78": [11.15, 2.2, 3.58], "O80": [7.43, 8.69, 11.37], "O81": [8.23, 11.04, 1.05], "O85": [9.95, 4.0, 2.04], "O86": [8.45, 2.04, 1.32], "Si96": [10.77, 7.6, 1.39], "Si97": [8.46, 3.7, 1.55], "K109": [3.94, 7.73, 11.41]}}]}